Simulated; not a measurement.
{"formula": "LaNiB3O7", "space_group": "Cmme", "property": "electronic permittivity and Born charges", "method": {"name": "HSE06 perturbation theory, with the ions held, on the structure from r²SCAN+U (U = 2.4 eV on Ni), in its magnetic order", "program": "dft", "known_error": "In our tests of HSE06 on 15 magnetic insulators, beside four in which it gave no value or didn't finish, the electronic permittivity was typically 6% from the measured one, and no crystal's mean error was much over 10%, except in two compounds of Eu, whose values were 20 and 51% too high."}, "notes": ["The indices and the reflectance, at normal incidence, hold well below the gap and above the vibrations, and the polarisability is by Clausius and Mossotti's relation. A single permittivity is a mean over directions, and the single index and the reflectance follow from the mean electronic permittivity. The principal indices are listed lowest first, and the birefringence is their spread.", "Tensors have x along a and y in the plane of a and b, and a Born tensor is that of the atom at its site's listed position, with a row for each direction of the field. An element's sites are numbered in the structure's order.", "The structure's stability wasn't tested in HSE06.", "The remaining notes are on the crystal's structure and ground state.", "In our tests on oxides of divalent Mn or Ni, the gap in r²SCAN with a U was mostly too narrow, by up to 1.8 eV.", "r²SCAN+U can choose the wrong magnetic order, or give one to a crystal that really has none."], "values": {"electronic_permittivity": 3.53, "refractive_index": 1.88, "principal_refractive_indices": [1.87, 1.873, 1.891], "birefringence": 0.021, "reflectance_below_the_gap": 0.093, "electronic_polarisability_Å3_per_formula_unit": 12.0, "electronic_permittivity_tensor": [[3.5, 0, 0], [0, 3.51, 0], [0, 0, 3.58]], "born_charges_e": [{"site": "La", "mean": 4.21, "tensor": [[4.78, 0, -0.17], [0, 4.13, 0], [-0.13, 0, 3.73]]}, {"site": "Ni", "mean": 1.97, "tensor": [[1.46, 0, 0], [0, 1.97, 0.09], [0, 0.13, 2.48]]}, {"site": "B1", "mean": 2.58, "tensor": [[2.8, 0, 0], [0, 2.57, 0], [0, 0, 2.38]]}, {"site": "B2", "mean": 2.48, "tensor": [[2.13, 0, 0], [0, 2.47, 0.04], [0, 0.03, 2.85]]}, {"site": "O1", "mean": -2.09, "tensor": [[-1.81, 0, 0], [0, -2.6, 0], [0, 0, -1.86]]}, {"site": "O2", "mean": -1.98, "tensor": [[-1.67, 0, 0], [0, -1.71, -0.02], [0, -0.07, -2.55]]}, {"site": "O3", "mean": -1.92, "tensor": [[-2.04, 0.37, -0.11], [0.37, -1.89, 0.15], [-0.13, 0.22, -1.83]]}]}, "structure": {"cell": {"a": 8.032, "b": 11.842, "c": 4.605}, "sites": [["La", "4e", 0.25, 0.25, 0], ["Ni", "4c", 0, 0, 0], ["B", "4b", 0.25, 0, 0.5], ["B", "8m", 0, 0.135, 0.4598], ["O", "4g", 0, 0.25, 0.3258], ["O", "8m", 0, 0.1398, 0.7636], ["O", "16o", 0.1475, 0.0758, 0.3177]], "relaxed_in": "r²SCAN+U (U = 2.4 eV on Ni)", "starting_structure": "a calculated one from the Open Quantum Materials Database"}, "ground_state": {"method": "r²SCAN+U", "program": "dft", "energy_above_hull_meV_per_atom": 0, "magnetic_order": "antiferromagnetic"}, "run_times": {"this_property": ["HSE06 single point (24 atoms, 12 k-points, spin-polarised): 23 s on 16 vCPUs (AMD EPYC).", "HSE06 DFPT permittivity and Born charges with their ground state (24 atoms, 12 k-points, further k-points of its own for the field's response, spin-polarised): 4.2 min on 16 vCPUs (AMD EPYC).", "Together these used 73 vCPU-minutes."]}}